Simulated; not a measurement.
{"title": "The residual resistivity of Ir (fcc) with O between the sites, 12.0 for each 100 of all its sites", "composition, at.%": {"Ir": 89.3, "O": 10.7}, "the perfect crystal": "Ir (fcc), Fm-3m (225)", "series": ["The residual resistivity of Ir (fcc) with O between the sites", "The residual resistivity of Ir (fcc) with defects, about 12 for each 100 of all the crystal's sites", "The residual resistivity of conductors with O between the sites, about 12 for each 100 of all the crystal's sites"], "method": "The Kubo–Greenwood formula, summed by our own script on the levels and velocities of plane-wave PAW DFT in VASP 6.6.1, in r²SCAN, PBEsol and LDA, all on structures that PBEsol relaxed at 520 eV on 2×2×2 k-points. Each method has one self-consistent run on each cell, on 8 other inequivalent k-points, at 400 eV, with a Gaussian smearing of 0.1 eV and the PBE PAW datasets O and Ir. The runs have no spin, and no moments were tried. A periodic cell conducts perfectly by itself, so each one's conductivity, as a mean over directions, was summed with an added scattering rate η of 0.1 to 0.5 eV (a Lorentzian's half width), and fitted to 1/(ρ + aη) + cη. The result is the cells' mean ρ, and the extrapolation is our own. The atoms are at rest, so it leaves out phonons, as well as grain boundaries, surfaces, spin–orbit coupling and localisation beyond the cell.", "structures found by": "Three supercells of different shapes each had 208 Ir sites. In each, 25 O atoms were put at random, but at least 2.45 Å apart, on images of one place. That place is the lowest that the learned potential PET-MAD found for a lone one, by relaxing it from 3 holes and points between neighbours. Each cell was shaken and relaxed on PET-MAD, and PBEsol then relaxed its atoms and its cell. The disorder is frozen in, and wasn't annealed. We didn't calculate whether the crystal would hold so much, or would hold it in this form, so a real film may instead have other defects, clusters or a second phase.", "our tests": "We compared about 680 of our results with about 3 defects for each 100 sites, in PBEsol, with the dilute limit by another method and program, which they needn't match exactly. In hosts with ample carriers, about 530 defects with no spin gave a median of 0.99 times that limit, with four fifths between 0.78 and 1.22 times, and all between 0.3 and 2.5. Another 70 weak scatterers, whose limit is under 5 µΩ·cm, gave 0.8 to 2.3 times, and 34 that were run with spin 0.2 to 1.9. In semimetals and other hosts with few carriers, 46 gave 0.1 to 3.3 times. That leaves out the cases that we call unresolved and ten whose guests lay in another place, and no larger amount was compared. The functionals share these errors, so their spread is no bound on them.", "lab check": "This method narrowly passed its lab check on crystals. r²SCAN (or PBEsol, for three with moments) was off by a factor of 1.32 on average, where our limit for passing is 1.35, against the measured residual resistivities of 21 crystals with 2 to 26% of vacancies or solutes. It gave 0.6 to 1.3 times the measured value, but 3.5 times for one nitride whose perfect crystal is unstable. It put in the right order all ten pairs that differ only in amount, and whose measured values differ by over 20%. None had interstitials or exchanged atoms, and none was of NiAl, TiN, Ru, Mo, Rh or Ir.", "results": {"r²SCAN": {"the residual resistivity, in µΩ·cm": 60.7, "the same from each cell alone, µΩ·cm": [56.5, 62.7, 62.9], "the same from η of 0.2 to 0.6 eV, µΩ·cm": 61.3, "the same for the perfect crystal, which should give zero, µΩ·cm": 0.1, "states at the Fermi level, per eV and atom": 0.89, "the perfect crystal's states there": 0.81}, "PBEsol": {"the residual resistivity, in µΩ·cm": 59.5, "the same from each cell alone, µΩ·cm": [55.6, 61.5, 61.6], "the same from η of 0.2 to 0.6 eV, µΩ·cm": 60.0, "the same for the perfect crystal, which should give zero, µΩ·cm": 0.1, "states at the Fermi level, per eV and atom": 0.95, "the perfect crystal's states there": 0.84}, "LDA": {"the residual resistivity, in µΩ·cm": 59.1, "the same from each cell alone, µΩ·cm": [55.2, 60.9, 61.1], "the same from η of 0.2 to 0.6 eV, µΩ·cm": 59.5, "the same for the perfect crystal, which should give zero, µΩ·cm": 0.1, "states at the Fermi level, per eV and atom": 0.95, "the perfect crystal's states there": 0.84}}, "the methods' range, as % of their mean": 3, "the resistivity over the number of defects for each 100 of all the sites, µΩ·cm": {"r²SCAN": 5.1, "PBEsol": 5.0, "LDA": 4.9}, "each element's rough share of the states at the Fermi level within the atoms' spheres, in r²SCAN, %": {"Ir": 99, "O": 1}, "the relaxed cells, in PBEsol": {"density, g/cm³": 21.0, "the perfect crystal's density, g/cm³": 22.6, "swelling over the perfect crystal with as many sites, % by volume (unsure by 0.5 points or more)": 9.1, "a guest's mean number of host atoms within 1.25 times its distance from the second nearest": {"Ir": 4.0}, "the largest principal strain of any cell against the perfect crystal, at equal volumes, % (unsure by up to 2 points)": 0.7, "rms move of the atoms from their sites, Å": 0.24, "shortest and typical distance from an atom of the first element to the nearest of the second, Å": {"O–O": [2.48, 2.81], "O–Ir": [1.92, 1.97], "Ir–Ir": [2.43, 2.58]}}, "the first cell": {"vectors, Å": [[3.933, -9.952, 9.883], [3.92, -7.882, -11.775], [13.803, 5.973, -0.013]], "atoms, Å": [["O", 14.71, -10.91, 1.06], ["O", 6.93, -12.93, 2.98], ["O", 16.56, -6.78, 6.73], ["O", 14.51, -5.14, 6.95], ["O", 14.69, -8.75, -2.99], ["O", 8.85, -8.93, -4.89], ["O", 8.83, -2.96, -0.95], ["O", 4.89, -4.89, -4.96], ["O", 8.88, -12.73, 1.08], ["O", 16.91, -11.02, -0.8], ["O", 14.88, -4.73, 2.77], ["O", 10.89, 0.93, 1.12], ["O", 16.71, -5.01, 8.74], ["O", 12.86, -0.99, -2.96], ["O", 10.81, -2.95, -6.9], ["O", 8.85, -0.96, -2.92], ["O", 6.91, -8.93, -8.72], ["O", 4.89, -10.88, 6.91], ["O", 4.9, -8.92, -6.84], ["O", 16.73, -3.0, -2.99], ["O", 12.76, -7.02, 5.06], ["O", 14.73, -8.86, 2.99], ["O", 18.68, -6.77, 1.19], ["O", 6.96, -14.97, -1.11], ["O", 10.86, -4.98, 4.9], ["Ir", 17.8, -3.84, -9.84], ["Ir", 17.71, -6.03, -7.72], ["Ir", 17.74, -7.92, -5.91], ["Ir", 15.62, -11.7, -3.87], ["Ir", 17.6, -9.8, -3.97], ["Ir", 19.71, -7.91, -3.83], ["Ir", 15.6, -13.97, -1.88], ["Ir", 17.85, -12.23, -2.09], ["Ir", 19.45, -10.11, -2.1], ["Ir", 11.7, -6.01, -9.78], ["Ir", 13.85, -4.07, -9.79], ["Ir", 15.73, -2.0, -9.95], ["Ir", 9.8, -9.9, -7.83], ["Ir", 11.76, -7.92, -7.81], ["Ir", 13.78, -6.02, -7.86], ["Ir", 15.84, -3.92, -7.82], ["Ir", 9.8, -11.83, -5.86], ["Ir", 11.7, -9.84, -5.87], ["Ir", 13.73, -7.91, -5.88], ["Ir", 15.65, -5.97, -6.01], ["Ir", 17.56, -4.15, -5.69], ["Ir", 9.87, -13.76, -3.91], ["Ir", 11.8, -11.93, -3.82], ["Ir", 13.54, -9.96, -4.02], ["Ir", 15.91, -7.69, -4.11], ["Ir", 17.81, -5.94, -3.81], ["Ir", 9.91, -15.78, -1.94], ["Ir", 11.81, -13.84, -1.89], ["Ir", 13.82, -11.85, -1.84], ["Ir", 15.78, -9.9, -1.87], ["Ir", 17.73, -7.93, -1.93], ["Ir", 15.75, -12.37, 0.1], ["Ir", 17.97, -9.68, 0.19], ["Ir", 6.01, -13.79, 0.07], ["Ir", 5.88, -7.82, -9.96], ["Ir", 7.9, -5.96, -9.77], ["Ir", 9.73, -3.91, -9.78], ["Ir", 5.84, -10.37, -7.82], ["Ir", 8.07, -7.74, -7.63], ["Ir", 9.88, -5.87, -7.85], ["Ir", 11.96, -4.19, -7.97], ["Ir", 13.85, -2.09, -7.89], ["Ir", 15.75, 0.02, -7.84], ["Ir", 5.85, -11.97, -5.76], ["Ir", 7.67, -10.05, -6.05], ["Ir", 9.99, -7.71, -5.96], ["Ir", 11.82, -5.9, -5.88], ["Ir", 13.78, -4.01, -6.0], ["Ir", 15.83, -2.07, -5.92], ["Ir", 7.88, -11.82, -3.94], ["Ir", 9.96, -10.07, -3.73], ["Ir", 11.75, -7.94, -3.88], ["Ir", 13.69, -5.99, -3.95], ["Ir", 15.58, -4.24, -4.05], ["Ir", 8.06, -13.66, -2.09], ["Ir", 9.88, -11.86, -1.9], ["Ir", 11.79, -9.85, -1.91], ["Ir", 13.61, -7.64, -1.8], ["Ir", 15.71, -5.93, -2.02], ["Ir", 17.96, -4.04, -1.85], ["Ir", 8.1, -16.01, 0.12], ["Ir", 9.99, -14.0, -0.03], ["Ir", 11.74, -11.85, -0.01], ["Ir", 13.69, -9.64, -0.14], ["Ir", 15.75, -7.93, 0.0], ["Ir", 17.54, -5.83, -0.15], ["Ir", 13.26, -11.87, 2.06], ["Ir", 16.18, -9.98, 2.06], ["Ir", 17.69, -8.02, 2.38], ["Ir", 17.52, -1.88, -8.04], ["Ir", 5.98, -6.04, -7.79], ["Ir", 7.85, -4.06, -7.88], ["Ir", 6.13, -7.78, -5.72], ["Ir", 7.85, -5.85, -5.8], ["Ir", 9.7, -4.09, -5.69], ["Ir", 12.06, -1.85, -5.82], ["Ir", 13.95, -0.11, -5.82], ["Ir", 5.92, -9.9, -3.93], ["Ir", 7.79, -7.76, -3.7], ["Ir", 9.85, -6.0, -3.89], ["Ir", 11.9, -3.98, -3.97], ["Ir", 14.02, -2.2, -4.06], ["Ir", 15.85, -0.04, -3.84], ["Ir", 5.96, -11.89, -1.96], ["Ir", 7.89, -9.83, -1.96], ["Ir", 9.81, -7.9, -1.93], ["Ir", 11.75, -5.91, -2.0], ["Ir", 13.78, -3.95, -1.99], ["Ir", 15.63, -1.83, -1.84], ["Ir", 7.73, -11.61, -0.08], ["Ir", 9.83, -9.85, 0.0], ["Ir", 11.73, -7.79, -0.01], ["Ir", 13.74, -5.77, 0.01], ["Ir", 15.72, -3.9, -0.05], ["Ir", 7.97, -14.29, 1.99], ["Ir", 10.07, -11.59, 2.21], ["Ir", 11.83, -9.73, 1.8], ["Ir", 13.62, -7.69, 1.79], ["Ir", 15.91, -6.09, 1.81], ["Ir", 17.72, -3.84, 1.89], ["Ir", 13.6, -10.11, 4.08], ["Ir", 15.83, -7.58, 4.15], ["Ir", 17.81, -5.8, 3.88], ["Ir", 3.8, -6.17, -6.03], ["Ir", 6.0, -3.72, -6.1], ["Ir", 7.87, -1.97, -5.66], ["Ir", 4.15, -7.82, -4.04], ["Ir", 6.04, -5.95, -3.7], ["Ir", 7.8, -3.88, -3.82], ["Ir", 10.09, -2.11, -4.02], ["Ir", 11.75, 0.14, -4.18], ["Ir", 13.87, 1.79, -3.96], ["Ir", 5.89, -7.93, -1.9], ["Ir", 7.89, -5.89, -1.86], ["Ir", 9.94, -4.08, -2.16], ["Ir", 11.68, -2.15, -1.8], ["Ir", 14.02, 0.21, -1.8], ["Ir", 5.91, -9.75, 0.05], ["Ir", 7.87, -7.89, 0.01], ["Ir", 9.78, -5.92, 0.04], ["Ir", 11.67, -4.0, -0.02], ["Ir", 13.84, -1.9, -0.03], ["Ir", 15.86, 0.04, 0.05], ["Ir", 5.99, -11.37, 2.07], ["Ir", 7.96, -9.76, 1.96], ["Ir", 9.8, -7.87, 1.9], ["Ir", 11.75, -5.83, 1.97], ["Ir", 13.61, -3.69, 1.7], ["Ir", 15.74, -1.88, 1.89], ["Ir", 8.02, -11.61, 4.03], ["Ir", 9.74, -9.72, 4.0], ["Ir", 11.65, -8.0, 3.74], ["Ir", 13.74, -5.85, 3.87], ["Ir", 16.01, -3.54, 3.89], ["Ir", 13.85, -8.23, 6.22], ["Ir", 15.79, -5.43, 5.48], ["Ir", 17.68, -3.6, 5.77], ["Ir", 15.71, 1.83, -5.71], ["Ir", 3.82, -3.83, -3.68], ["Ir", 5.78, -1.95, -3.91], ["Ir", 11.6, -9.74, 5.78], ["Ir", 3.96, -6.04, -1.93], ["Ir", 5.86, -4.0, -1.87], ["Ir", 7.43, -1.96, -1.95], ["Ir", 10.0, 0.04, -1.66], ["Ir", 11.83, 1.83, -1.82], ["Ir", 14.04, 3.55, -1.84], ["Ir", 3.91, -7.93, 0.02], ["Ir", 5.86, -5.99, 0.03], ["Ir", 7.71, -4.15, 0.22], ["Ir", 9.99, -1.87, 0.24], ["Ir", 12.07, -0.11, -0.09], ["Ir", 13.86, 1.94, 0.18], ["Ir", 5.89, -7.88, 2.01], ["Ir", 7.8, -6.01, 2.01], ["Ir", 9.78, -4.0, 2.0], ["Ir", 11.82, -1.86, 2.01], ["Ir", 13.82, 0.01, 2.05], ["Ir", 5.91, -9.77, 4.07], ["Ir", 7.8, -7.89, 4.02], ["Ir", 9.68, -6.1, 3.78], ["Ir", 11.94, -3.75, 3.74], ["Ir", 13.86, -1.91, 3.93], ["Ir", 15.8, 0.06, 3.9], ["Ir", 6.06, -11.97, 5.73], ["Ir", 7.87, -9.85, 5.99], ["Ir", 9.8, -7.84, 5.97], ["Ir", 11.81, -5.93, 6.43], ["Ir", 13.51, -3.84, 5.8], ["Ir", 15.85, -1.73, 5.87], ["Ir", 11.7, -8.09, 7.99], ["Ir", 13.68, -6.39, 8.17], ["Ir", 15.71, -3.67, 7.58], ["Ir", 2.14, -4.04, -1.78], ["Ir", 3.91, -1.93, -1.9], ["Ir", 5.8, 0.08, -1.96], ["Ir", 3.97, -4.03, 0.04], ["Ir", 5.88, -2.01, 0.06], ["Ir", 7.82, -0.13, 0.04], ["Ir", 9.52, 1.93, 0.09], ["Ir", 11.75, 3.72, 0.17], ["Ir", 3.95, -5.96, 1.98], ["Ir", 5.9, -4.07, 2.05], ["Ir", 7.82, -2.07, 2.02], ["Ir", 9.66, -0.21, 2.18], ["Ir", 12.07, 2.09, 2.2], ["Ir", 4.03, -7.73, 3.95], ["Ir", 5.96, -5.92, 3.99], ["Ir", 7.88, -3.99, 3.98], ["Ir", 9.76, -2.06, 4.0], ["Ir", 11.77, -0.08, 3.98], ["Ir", 5.93, -7.84, 5.98], ["Ir", 7.89, -5.91, 5.95], ["Ir", 9.64, -3.87, 6.03], ["Ir", 11.7, -1.97, 5.92], ["Ir", 6.11, -9.76, 8.05], ["Ir", 7.88, -7.83, 7.89], ["Ir", 9.8, -5.96, 8.02], ["Ir", 2.0, -1.96, 0.05], ["Ir", 3.98, -0.03, 0.08], ["Ir", 5.83, 1.92, 0.02], ["Ir", 2.02, -4.04, 1.95], ["Ir", 4.11, -2.2, 1.89], ["Ir", 5.9, -0.07, 1.98], ["Ir", 3.99, -4.05, 3.91], ["Ir", 3.99, -5.89, 5.94], ["Ir", 3.97, -7.9, 7.89], ["Ir", 8.02, -17.7, -1.89]]}, "run_times": ["relaxations with the learned potential PET-MAD, and not DFT, 5 runs (59 to 233 atoms): 25 to 68 s each on 4 vCPUs (AMD EPYC).", "PBEsol relaxation, in VASP, 4 runs (208 to 233 atoms): 2,159 to 16,347 s each on 32 vCPUs (AMD EPYC, Intel Xeon).", "r²SCAN single point with optical matrix elements, in VASP, 6 runs (208 to 233 atoms): 3,847 to 10,129 s each on 32 vCPUs (AMD EPYC, Intel Xeon).", "PBEsol single point with optical matrix elements, in VASP, 6 runs (208 to 233 atoms): 3,660 to 14,446 s each on 32 vCPUs (AMD EPYC, Intel Xeon).", "LDA single point with optical matrix elements, in VASP, 6 runs (208 to 233 atoms): 3,058 to 8,054 s each on 32 vCPUs (AMD EPYC, Intel Xeon)."]}